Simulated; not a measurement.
{"formula": "K2CuCl2F2", "space_group": "Cmce", "property": "relaxed structure and formation energy", "method": {"name": "r²SCAN", "program": "dft", "known_error": "On oxides and halides in our tests, it missed measured formation enthalpies by 0.07 eV per atom and volumes by 1% on average. Its competing phases and elements may have used any of our builds. Put on one zero, their energies agreed within 0.13 meV per atom in nine of ten, but about one magnetic run in fifty ended in another state."}, "notes": ["A learned potential took the relaxation's first steps, and DFT finished it. No distortion of lower symmetry was looked for, except any that an order of spins or orbitals brings, so the crystal may be unstable against one.", "The hull is built from a list of measured and predicted phases of these elements, in the same method. Most of those were relaxed by a learned potential and then loosely by DFT, which in a few left the potential's cell as it was.", "In our tests the cohesive energies of 22 transition metals missed by 0.4 eV per atom on average, and a compound carries its elements' errors in proportion.", "The formation energy is relative to bcc K, fcc Cu, Cl₂ molecules and F₂ molecules.", "The relaxed crystal is itself among the listed phases, one from the Materials Project.", "r²SCAN can choose the wrong magnetic order, or give one to a crystal that really has none."], "caution": "Some of these results are doubtful; see the notes after them.", "structure": {"cell": {"a": 14.682, "b": 6.188, "c": 6.188}, "sites": [["K", "8d", 0.3782, 0, 0], ["Cu", "4a", 0, 0, 0], ["Cl", "8d", 0.1578, 0, 0], ["F", "8f", 0, 0.2169, 0.2169]], "relaxed_in": "r²SCAN", "before_relaxation": {"source": "a calculated one from the Materials Project", "space_group": "Cmce", "cell": {"a": 14.937, "b": 6.338, "c": 6.337}, "sites": [["K", "8d", 0.3766, 0, 0], ["Cu", "4a", 0, 0, 0], ["Cl", "8d", 0.1562, 0, 0], ["F", "8f", 0, 0.2142, 0.2142]]}}, "values": {"formation_energy_eV_per_atom": -2.118, "energy_above_hull_meV_per_atom": 0, "cohesive_energy_eV_per_atom": 3.54, "band_gap_eV": 1.68, "gap_is_direct": false, "least_direct_gap_eV": 1.8, "density_g_per_cm3": 2.96, "volume_Å3_per_atom": 20.08, "magnetic_order": "ferromagnetic", "kind_of_order_is_decided_in_this_method": false, "net_moment_μB_per_formula_unit": 1.0, "dimensions_of_bonding": 3, "is_polar": false, "nearest_neighbours_Å": {"Cu–F": 1.9, "Cu–Cl": 2.32, "K–F": 2.84}, "neighbours": {"K": "4 F at 2.84 Å and 5 Cl (4 at 3.14 and 1 at 3.23 Å)", "Cu": "4 F (2 at 1.90 and 2 at 2.48 Å, the nearest two 180° apart) and 2 Cl at 2.32 Å", "Cl": "1 Cu at 2.32 Å and 5 K (4 at 3.14 and 1 at 3.23 Å)", "F": "2 Cu at 1.90 and 2.48 Å (180° apart) and 4 K at 2.84 Å"}, "shortest_distances_of_other_pairs_Å": {"K–Cu": 3.57, "K–K": 3.58}, "lowest_mixture_of_other_formulas": [{"formula": "KCuF3", "space_group": "I4/mcm", "share_of_atoms": 0.476, "formation_energy_eV_per_atom": -2.39, "structure_is_from": "the Materials Project"}, {"formula": "KCl", "space_group": "Fm-3m", "share_of_atoms": 0.286, "formation_energy_eV_per_atom": -2.238, "structure_is_from": "the Materials Project"}, {"formula": "KCuCl3", "space_group": "P2_1/c", "share_of_atoms": 0.238, "formation_energy_eV_per_atom": -1.368, "structure_is_from": "the Materials Project"}], "energy_above_that_mixture_meV_per_atom": -14}, "notes_on_the_results": {"notes": ["Another state ties with parallel spins, which are shown by convention.", "Through its 2 Cl and 4 F, Cu shares corners with 4 Cu (Cu–F–Cu 180°). That count leaves out K.", "Learned potentials relaxed some other structures of this formula and put them higher, and DFT didn't calculate them. The nearest is in space group I4/mmm, and is estimated to lie about 125 meV per atom higher.", "The magnetic order is undecided, since the lowest states are too close to rank with confidence.", "The band gap runs from the top of the valence bands at Γ in the majority spin to the bottom of the conduction bands at a point near k = (1, 0.4, 0) in the other. The least direct gap within one spin lies at a point near k = (1, 0.34, 0). Here k is in the reciprocal axes of the conventional cell.", "Without a U, the gap in r²SCAN of a compound with moments on an open d shell can be several times too narrow."]}, "run_times": {"relaxation_and_ground_state": ["The learned potential PET-MAD, first guess at the structure, which DFT may not use (14 atoms): 15 s on 4 vCPUs (AMD EPYC).", "r²SCAN single point, 12 runs: from 6 s (14 atoms, 24 k-points, light settings) to 40 s (28 atoms, 12 k-points, spin-polarised, light settings) on 4 vCPUs (Intel Xeon), summing to 3.9 min.", "r²SCAN single point, 5 runs (spin-polarised): from 10 s (28 atoms, 18 k-points, light settings) to 44 s (56 atoms, 16 k-points, light settings) on 16 vCPUs, summing to 97 s.", "r²SCAN relaxation (14 atoms, 36 k-points, spin-polarised, 6 steps): 15 s on 16 vCPUs (AMD EPYC).", "r²SCAN single point with band energies, 3 runs (14 atoms, 144 k-points, spin-polarised): from 14 s (bands at 39 k-points) to 26 s (bands at 22 k-points) on 16 vCPUs, summing to 62 s.", "Together these used 63 vCPU-minutes."]}}